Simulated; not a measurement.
{"formula": "Cs2ZnO2", "space_group": "P2_1/c", "property": "orbital make-up of the electronic states", "method": {"name": "r²SCAN, with Löwdin's projections of the states", "program": "our DFT code", "known_error": "In our tests on 61 crystals, our DFT code and VASP agreed within 0.05 eV on a centre and 1 point on a share nine times in ten, but another choice of orbitals often changes a share by 10 to 60% of itself, and typically moves a centre by 0.1 eV, or by 0.3 for an early metal's d and 0.7 for a metal's p."}, "notes": ["Our DFT code projects the states on free atoms' orbitals, made orthogonal by Löwdin's method, and our own script averages over energy, so counts and shares are approximate.", "A shell's centre is the mean energy of the middle 80% of its filled states, over all its element's atoms, and its marks are the means around their 10% and 90% points. Its count includes its share of the bonds, so a formally empty shell has one too.", "What a shell has below the lowest energy that is counted, as in the 2s bands of N, O and F, is left out, so its count can be short.", "In our tests against measurement (in arXiv:1505.05245 and arXiv:2007.11150), r²SCAN put the d states of Zn and Cd 1.6 to 3.2 eV too high.", "Energies are from the valence-band top, and states are counted down to −12 eV, or −17 for Cs 5p and Zn 3d. A shell may have gaps between its marks, so its centre is a mean and needn't be a level. Weight in a distant band can pull a mark far out, and the centre too.", "The shares of the highest filled and the lowest empty state are means over any states that are degenerate with them. Those within 0.3 eV can differ, since a flatter band nearby can outweigh that state.", "The empty d shell of Cs isn't projected on, so the other atoms' shares take in part of that weight.", "These states are calculated without spin–orbit coupling, which would split Cs 5p.", "The remaining notes are on the crystal's structure and ground state.", "The gap of an oxide of Zn, Cd, In or tetravalent Sn in r²SCAN is often half the real one."], "caution": "Some of these results are doubtful; see the notes after them.", "values": {"filled_shells": {"Cs 5p": {"electrons_per_atom": 5.9, "centre_eV": -8.41, "lower_mark_eV": -9.2, "upper_mark_eV": -7.8}, "Zn 3d": {"electrons_per_atom": 9.9, "centre_eV": -4.98, "lower_mark_eV": -5.5, "upper_mark_eV": -3.1}, "O 2p": {"electrons_per_atom": 5.4, "centre_eV": -1.43, "lower_mark_eV": -4.2, "upper_mark_eV": -0.3}}, "shares_within_0.3_eV_of_the_valence_band_top_percent": {"O 2p": 81, "Zn 3d": 13, "the rest": 6}, "shares_within_0.3_eV_of_the_conduction_band_bottom_percent": {"O 2p": 8, "Zn 3d": 1, "the rest": 91}, "shares_of_the_highest_filled_state_percent": {"O 2p": 83, "Zn 3d": 12, "the rest": 5}, "shares_of_the_lowest_empty_state_percent": {"O 2p": 5, "Zn 3d": 1, "the rest": 93}}, "structure": {"cell": {"a": 9.866, "b": 6.62, "c": 16.411, "beta": 117.3}, "sites": [["Cs", "4e", 0.0716, 0.0761, 0.1207], ["Cs", "4e", 0.1778, 0.5895, 0.2593], ["Cs", "4e", 0.3554, 0.6748, 0.5239], ["Cs", "4e", 0.4255, 0.1391, 0.6617], ["Zn", "4e", 0.0851, 0.0553, 0.4599], ["Zn", "4e", 0.2536, 0.1326, 0.3721], ["O", "4e", 0.1186, 0.588, 0.8614], ["O", "4e", 0.1302, 0.6175, 0.069], ["O", "4e", 0.2287, 0.2235, 0.9677], ["O", "4e", 0.3556, 0.1905, 0.3053]], "relaxed_in": "r²SCAN", "starting_structure": "a calculated one from the Materials Project"}, "ground_state": {"method": "r²SCAN", "program": "our DFT code", "energy_above_hull_meV_per_atom": 0, "magnetic_order": "none"}, "notes_on_the_results": {"notes": ["The highest energy at which Cs 5p holds most of the states is −7.61 eV, and the next band begins 1.95 eV above that.", "The rest of the states lies in shells that aren't named, such as most elements' outer s, or in no orbital, as between the atoms. At the conduction-band bottom it is so large that the named shells are a poor description. Most metals' empty p shells aren't projected on, so their neighbours' counts and shares take in part of that weight."]}, "run_times": {"this_property": ["Our DFT code, r²SCAN single point with density of states (40 atoms, 36 k-points, 216-point k-mesh for the density of states): 3.5 min on 16 vCPUs (AMD EPYC)."]}}